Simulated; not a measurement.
{"formula": "Y3Zn2In", "space_group": "P4/mmm", "property": "phonon-limited electrical resistivity", "method": {"name": "An attempt at harmonic phonons and their coupling to the electrons by linear response in r²SCAN, without spin–orbit coupling, and then at the Boltzmann equation, whose result our own script scales to the converged plasma energy", "program": "dft", "known_error": "In our tests it gave 0.35 to 1.6 times the measured resistivities of 37 compounds, and typically 0.85 times."}, "notes": ["The DFT code relaxed the crystal again in r²SCAN, where its volume is the same. Linear response gave its harmonic phonons and their coupling to the electrons, on a mesh that stands for a supercell 11 Å wide. The electrons' smearing of 0.4 eV, with which the phonons were calculated, can hide a weak charge-density wave. For the sums over the Fermi surface, the phonons and their coupling were interpolated onto a much denser mesh."], "caution": "Some of these results are doubtful; see the notes after them.", "structure": {"cell": {"a": 3.568, "c": 11.255}, "sites": [["Y", "1a", 0, 0, 0], ["Y", "2g", 0, 0, 0.3151], ["Zn", "2h", 0.5, 0.5, 0.153], ["In", "1d", 0.5, 0.5, 0.5]], "relaxed_in": "r²SCAN", "starting_structure": "a calculated one from the Alexandria database"}, "values": {"resistivity_300K_microohm_cm": null}, "ground_state": {"method": "r²SCAN", "program": "dft", "energy_above_hull_meV_per_atom": 17, "magnetic_order": "ferromagnetic", "kind_of_order_is_decided_in_this_method": false}, "notes_on_the_results": {"notes": ["No value is given. The ground state has moments, which a run in PBEsol didn't keep, and this calculation is of the crystal without them.", "The run's numbers follow all the same. They may be far off.", "By the Boltzmann equation, phonons give a perfect crystal 44.1 μΩ cm at 300 K, as the inverse of its mean conductivity. It is 38.3 in the plane of a and b, and 63.6 along c.", "Carriers, in r²SCAN: a plasma energy of 3.51 eV, 0.92 states per eV per atom at the Fermi level, and a root mean square speed of 0.35 × 10⁶ m/s. The plasma energy is a root mean square over directions. It is 3.85 in the plane of a and b, and 2.69 along c. The density of states is averaged over much less than 0.1 eV, and a mean over that range differs from it.", "Scattering: λ = 0.37, and λ_tr = 0.53 with each collision counted by how much it turns the current. Half of λ_tr comes from phonons under 14.2 meV. The lifetime, by Drude's formula, is 9.00 fs.", "In μΩ cm, the resistivity is 1207 λ_tr over the square of the plasma energy in eV, times 0.97 for how fully 300 K excites the phonons, and times 0.88 for the rest: the current favours the states that scatter least, and the bands change within kT of the Fermi level. With only the temperature and the phonons' excitation changed, as in Ziman's formula, it rises by 0.352% per K at 300 K, and falls to 7.93 μΩ cm at 77 K, where that formula errs high. Half of the resistivity at 77 K comes from phonons under 12.5 meV.", "The mean free path, weighted by the current, is 4.89 nm. A square wire 8 nm wide along a, the best of three directions at right angles, would have 53.4 μΩ cm, if its walls scatter every electron diffusely. Wires in other directions may differ: in our two tests on cubic metals, they gave up to 7% more in NiAl, and about twice as much in ReO₃.", "By Drude's formula, the resistivity is scaled from the plasma energy on the Fermi surface's mesh to the converged one. The mean free path isn't scaled, and its change with the mesh isn't given. With an eighth of the points on the mesh for the Fermi surface, the resistivity comes out 2% lower, and changes by up to 5% along single directions, and the wire's differs by 1%. The full mesh's density of states is within 3% of the converged one. The phonons' own mesh wasn't refined. At q = (0, 0, 0.5), q = (0.5, 0, 0.5) and q = (0.5, 0.5, 0.5) in the reciprocal axes of the cell that is given, where a distortion would double the primitive cell, the phonons are merely interpolated, so an instability there could be missed.", "The Fermi level lies on a narrow peak, where the density of states is 31% above its mean over about 0.2 eV either way. The smeared phonons don't feel that peak, and scattering would wash it out, so λ may be too high. Spin fluctuations are left out, and if they are strong here they would add to the resistivity.", "The remaining notes are on the crystal's structure and ground state.", "The magnetic order is undecided, since the lowest states are too close to rank with confidence. DFT often gives a metal weak moments that the real one lacks, so this one's may not be real."]}, "run_times": {"this_property": ["r²SCAN single point, 2 runs (6 atoms): 6 s (64 k-points) and 13 s (588 k-points) on 4 vCPUs (Intel Xeon).", "r²SCAN relaxation (6 atoms, 256 k-points, 4 steps): 16 s on 4 vCPUs (Intel Xeon).", "r²SCAN DFPT electron–phonon coupling with its ground state, Boltzmann resistivity and Eliashberg equations (6 atoms, 432 k-points, 16-point q-mesh, 8,192-point fine k- and q-mesh): 7.3 min on 60 vCPUs (Intel Xeon).", "Together these used 7.4 vCPU-hours."]}}